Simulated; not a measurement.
{"formula": "Bi2O2Se", "space_group": "C2/c", "property": "effective masses", "method": {"name": "r²SCAN+rVV10 without spin–orbit coupling or phonons, as the bare bands' conductivity masses, averaged over each edge's carriers at 300 K", "program": "The DFT code and BoltzTraP2 26.3.1", "known_error": "Without spin–orbit coupling, masses in compounds of Tl, Pb, Bi, Po or At can be far off, and in our tests on two lead chalcogenides were about four times the measured ones or more."}, "notes": ["The layers lie in the bc plane.", "By the lengths of its bonds it only just counts as layered, so the mass within its layers needn't be that of separate sheets.", "A carrier's mass is the harmonic mean over directions.", "The distance to the next band is the least at one k-point, among the states within 0.1 eV of the edge.", "Spin–orbit coupling on its heavy atoms can change the masses markedly.", "Coordinates of k are in the reciprocal axes of the conventional cell.", "The remaining notes are on the crystal's structure and ground state.", "Without spin–orbit coupling, the gap in r²SCAN+rVV10 of a compound of Pb, Bi or Po can be far wider than the real one, as it is in PbTe and Bi₂Te₃.", "With spin–orbit coupling a gap in r²SCAN+rVV10 is usually too narrow, so it needn't be nearer the real one than the gap without."], "caution": "The crystal's structure or ground state is in some doubt; see the notes after the results.", "values": {"electron_mass_mₑ": 0.3, "electron_masses_by_direction_mₑ": {"at 11° from c": 0.2, "at 11° from the normal to the bc plane": 0.32, "along b": 0.6}, "electron_mass_within_layers_mₑ": 0.3, "electron_density_of_states_mass_mₑ": 0.53, "effective_density_of_conduction_states_at_300_K_per_cm3": 9.6e+18, "conduction_bottom_at": "near k = (0.5, 0, 0.2)", "distance_to_the_next_conduction_band_eV": 1.06, "hole_mass_mₑ": 1.2, "hole_masses_by_direction_mₑ": {"normal to the ab plane": 0.66, "along b": 1.5, "along a": 2.5}, "hole_mass_within_layers_mₑ": 1.1, "hole_density_of_states_mass_mₑ": 3.1, "effective_density_of_valence_states_at_300_K_per_cm3": 1.4e+20, "valence_top_at": "near k = (0, 0.67, 0)", "distance_to_the_next_valence_band_eV": 0.15}, "measured": ["Measured on Bi2O2Se (I4/mmm): electron mass 0.37 m_e (along c).", "Measured on Bi2SeO2 (I4/mmm): electron mass 0.13 m_e (in the basal plane, Shubnikov-de Haas oscillations).", "Measured on Bi2O2Se (tetragonal anti-ThCr2Si2 type, I4/mmm): electron mass 0.17 m_e (single crystal, in the basal plane, Shubnikov-de Haas).", "Measured on Bi2O2Se (I4/mmm): hole mass 2.41 m_e (single crystal, longitudinal, ARPES).", "Measured on Bi2O2Se (I4/mmm): hole mass 0.3 m_e (single crystal, transverse, ARPES)."], "structure": {"cell": {"a": 9.985, "b": 6.789, "c": 6.963, "beta": 123.51}, "sites": [["Bi", "8f", 0.1355, 0.1845, 0.1679], ["O", "8f", 0.1146, 0.0965, 0.4808], ["Se", "4e", 0, 0.576, 0.25]], "relaxed_in": "r²SCAN+rVV10", "starting_structure": "a calculated one from the Alexandria database"}, "ground_state": {"method": "r²SCAN+rVV10", "program": "dft", "energy_above_hull_meV_per_atom": 127, "magnetic_order": "none"}, "notes_on_the_results": {"notes": ["The remaining notes are on the crystal's structure and ground state.", "The crystal lies 127 meV per atom above another structure of this formula, one from the Materials Project in space group I4/mmm."]}, "run_times": {"this_property": ["r²SCAN+rVV10 single point with band energies, 5 runs (10 atoms, 48 k-points): from 6 s (bands at 76 k-points) to 13 s (bands at 320 k-points) on 16 vCPUs (AMD EPYC), summing to 46 s.", "r²SCAN+rVV10 single point with band energies (10 atoms, 48 k-points, bands at 2 k-points): 8 s on 4 vCPUs (AMD EPYC).", "BoltzTraP2, band interpolation and Boltzmann transport (10 atoms, 4 bands, 588 irreducible k-points): 7 s on 4 vCPUs (Intel Xeon).", "Together these used 13 vCPU-minutes."]}}